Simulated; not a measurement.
{"formula": "Ta3Pd2", "space_group": "I4/mmm", "property": "electric field gradients and quadrupole couplings", "method": {"name": "r²SCAN", "program": "our DFT code", "known_error": "In our tests on 74 crystals, 83 quadrupole couplings of various elements lay typically 10% from the measured ones, and within 25% four times in five, though small ones can be far off."}, "notes": ["The gradients are for atoms at rest. Vzz is the tensor's principal value of largest size. A coupling is the size of eQVzz/h, for the isotope's tabulated quadrupole moment Q (Stone, IAEA, INDC(NDS)-0833, 2021). A site's number counts its element's sites in the structure's order.", "Spin–orbit coupling is left out, which can move the gradients at and beside Ta. In our tests it moved some heavy elements' by next to nothing, and Bi's in Bi₂Se₃ by over half.", "The gradient at Pd is what is left of large parts that cancel. In our repeats of gradients over 0.3 × 10²¹ V/m² that passed our other checks, our DFT code's and VASP's sizes differed by over a quarter at 3 of 36 sites of Pd and 12 of 55 of Pt."], "caution": "Some of these results are doubtful; see the notes after them.", "values": {"sites": {"Ta1": {"Vzz_1e21_V_per_m2": 14.9, "asymmetry": 0.0, "isotope": "181Ta", "quadrupole_coupling_size_MHz": 1140, "highest_NQR_line_MHz": 244}, "Ta2": {"Vzz_1e21_V_per_m2": 2.99, "asymmetry": 0.0, "isotope": "181Ta", "quadrupole_coupling_size_MHz": 229, "highest_NQR_line_MHz": 49.2}, "Pd": {"Vzz_1e21_V_per_m2": -8.67, "asymmetry": 0.0, "Vzz_axis": "along c (towards a neighbouring Ta)", "isotope": "105Pd", "quadrupole_coupling_size_MHz": 138, "highest_NQR_line_MHz": 41.5}}}, "structure": {"cell": {"a": 3.279, "c": 15.525}, "sites": [["Ta", "2a", 0, 0, 0], ["Ta", "4e", 0, 0, 0.3923], ["Pd", "4e", 0, 0, 0.1984]], "relaxed_in": "r²SCAN", "starting_structure": "a calculated one from the Open Quantum Materials Database"}, "ground_state": {"method": "r²SCAN", "program": "our DFT code", "energy_above_hull_meV_per_atom": 2, "magnetic_order": "none"}, "notes_on_the_results": {"notes": ["By Löwdin's projections, Pd's d orbitals hold 9.21 electrons, and dxy + dx²−y² − (dxz + dyz)/2 − dz² is +0.02, with z along the axis of Vzz. These counts move charge from anions to cations, so they compare only between sites with like neighbours, and to about 0.03 electron. A positive imbalance makes Vzz more positive, but uneven p orbitals, which aren't counted, often outweigh it.", "At Ta1 and Ta2, a coarser mesh of k-points may change the gradient by up to a quarter, or by 0.04 × 10²¹ V/m² where it is small."]}, "run_times": {"this_property": ["Our DFT code, r²SCAN single point with electric field gradients (5 atoms, 5,400 k-points): 9 s on 16 vCPUs (AMD EPYC).", "Our DFT code, r²SCAN single point with electric field gradients (5 atoms, 2,304 k-points): 13 s on 4 vCPUs (AMD EPYC).", "Our DFT code, r²SCAN single point (5 atoms, 1,125 k-points): 8 s on 4 vCPUs (AMD EPYC).", "Together these used 3.8 vCPU-minutes."]}}